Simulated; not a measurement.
{"formula": "Ce2Br5Cl", "space_group": "Pm", "property": "orbital make-up of the electronic states", "method": {"name": "r²SCAN+U (U = 1 eV on Ce), with Löwdin's projections of the states", "program": "dft", "known_error": "We haven't tested it with a U on an f shell, and without a U another choice of orbitals often changes a share by 10 to 60% of itself, and typically moves a centre by 0.1 eV, or by 0.3 for an early metal's d and 0.7 for a metal's p."}, "notes": ["The DFT code projects the states on free atoms' orbitals, made orthogonal by Löwdin's method, and our own script averages over energy, so counts and shares are approximate.", "A shell's centre is the mean energy of the middle 80% of its filled states, over all its element's atoms, and its marks are the means around their 10% and 90% points. Its count includes its share of the bonds, so a formally empty shell has one too.", "Energies are from the valence-band top, and states are counted down to −12 eV, or −17 for Ce 5d, Br 4p and Cl 3p. A shell may have gaps between its marks, so its centre is a mean and needn't be a level. Weight in a distant band can pull a mark far out, and the centre too.", "The U lowers the filled states of the shell that it acts on and raises the empty ones, so these figures depend on its size.", "The shares of the highest filled and the lowest empty state are means over any states that are degenerate with them. Those within 0.3 eV can differ, since a flatter band nearby can outweigh that state.", "Most metals' empty p shells aren't projected on, so their neighbours' counts and shares take in part of that weight.", "The d shell of Ce is wide enough to take in part of the neighbours' states, so its weight in the filled states can be too high.", "These states are calculated without spin–orbit coupling, which would split Br 4p and Ce 4f.", "The remaining notes are on the crystal's structure and ground state.", "In our tests on UO₂, CeO₂ and CeF₃, the gap in r²SCAN+U was about 1 to 3 eV too narrow (against the measured gaps in Chen and Kaltsoyannis, J. Phys. Chem. C 126, 11426, 2022; Lukens et al., Chemical Science, 2023; and Itoh et al., Journal of Luminescence, 2009).", "r²SCAN+U can choose the wrong magnetic order, or give one to a crystal that really has none."], "caution": "The crystal's structure or ground state is in some doubt; see the notes after the results.", "structure": {"cell": {"a": 7.901, "b": 4.404, "c": 7.986, "beta": 118.58}, "sites": [["Ce", "1a", 0, 0, 0], ["Ce", "1b", 0.3296, 0.5, 0.6681], ["Br", "1a", 0.0481, 0, 0.4318], ["Br", "1a", 0.3682, 0, 0.9494], ["Br", "1a", 0.5856, 0, 0.6341], ["Br", "1b", 0.2788, 0.5, 0.2518], ["Br", "1b", 0.7525, 0.5, 0.037], ["Cl", "1b", 0.9864, 0.5, 0.7518]], "relaxed_in": "r²SCAN+U (U = 1 eV on Ce)", "starting_structure": "a calculated one from the Open Quantum Materials Database"}, "values": {"filled_shells": {"Ce 5d": {"electrons_per_atom": 1.6, "centre_eV": null, "lower_mark_eV": null, "upper_mark_eV": -1.5}, "Ce 4f": {"electrons_per_atom": 1.2, "centre_eV": -0.17, "lower_mark_eV": -1.7, "upper_mark_eV": 0.0}, "Br 4p": {"electrons_per_atom": 5.3, "centre_eV": -2.14, "lower_mark_eV": -3.6, "upper_mark_eV": -1.0}, "Cl 3p": {"electrons_per_atom": 5.4, "centre_eV": -2.8, "lower_mark_eV": -3.8, "upper_mark_eV": -1.4}}, "shares_within_0.3_eV_of_the_valence_band_top_percent": {"Ce 4f": 97, "Br 4p": 2}, "shares_within_0.3_eV_of_the_conduction_band_bottom_percent": {"Ce 4f": 98, "Br 4p": 1, "Ce 5d": 1}, "shares_of_the_highest_filled_state_percent": {"Ce 4f": 95, "Br 4p": 4}, "shares_of_the_lowest_empty_state_percent": {"Ce 4f": 99}, "other_spins_edge_below_the_valence_band_top_eV": 0.63, "other_spins_edge_above_the_conduction_band_bottom_eV": 0.89, "top_and_bottom_have_opposite_spins": false}, "ground_state": {"method": "r²SCAN+U", "program": "dft", "energy_above_hull_meV_per_atom": 4, "magnetic_order": "ferromagnetic", "kind_of_order_is_decided_in_this_method": false}, "notes_on_the_results": {"notes": ["Part of Ce 5d lies far down, among the s bands, which pull its lower mark down to −13.4 eV, and can pull its centre too, which comes out at −3.76 eV, so neither is given as a value.", "The remaining notes are on the crystal's structure and ground state.", "The magnetic order is undecided, since the lowest states are too close to rank with confidence.", "The gap depends on the order: in r²SCAN+U and on the same k-points, another state, with opposed spins and no net moment, has a gap that is 0.08 eV wider.", "The electrons with a U may settle in several states, and this is the lowest that a search found in this cell."]}, "run_times": {"this_property": ["r²SCAN+U single point with density of states (8 atoms, 96 k-points, 832-point k-mesh for the density of states, spin-polarised): 3.2 min on 16 vCPUs (Intel Xeon)."]}}